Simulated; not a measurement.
{"formula": "CaSb2P", "space_group": "P4mm", "property": "relaxed structure and formation energy", "method": {"name": "r²SCAN+rVV10", "program": "dft"}, "notes": ["A learned potential took the relaxation's first steps, and DFT finished it. No distortion of lower symmetry was looked for, except any that an order of spins or orbitals brings, so the crystal may be unstable against one.", "The values with spin–orbit coupling rest on a further run, with no atom moved. All the others leave it out.", "The hull is built from a list of measured and predicted phases of these elements, in the same method. Most of those were relaxed by a learned potential and then loosely by DFT, which in a few left the potential's cell as it was.", "The states at the Fermi level are averaged over about 0.1 eV.", "A label such as Sb1 counts that element's sites, in the structure's order.", "The formation energy is relative to fcc Ca, rhombohedral Sb and black P (measured enthalpies usually start from red P or else from white P, which lies higher).", "Our list of phases has no other structure of this formula, so none was compared."], "values": {"formation_energy_eV_per_atom": -0.552, "energy_above_hull_meV_per_atom": 96, "cohesive_energy_eV_per_atom": 3.39, "band_gap_eV": 0.0, "states_at_fermi_level_per_eV_per_atom": 0.34, "unenhanced_sommerfeld_coefficient_mJ_per_K2_per_mol_of_atoms": 0.79, "density_g_per_cm3": 4.68, "volume_Å3_per_atom": 27.9, "magnetic_order": "none", "formation_energy_with_spin_orbit_eV_per_atom": -0.551, "band_gap_with_spin_orbit_eV": 0.0, "states_at_fermi_level_with_spin_orbit_per_eV_per_atom": 0.32, "dimensions_of_bonding": 3, "is_polar": true, "nearest_neighbours_Å": {"Sb–P": 2.45, "Ca–P": 2.9, "Sb–Sb": 3.05}, "neighbours": {"Ca": "4 P at 2.90 Å and 2 Sb at 3.27 and 3.36 Å [CaP₄, flat, with angles of 90 and 179°; 4 more Sb at 3.77 Å]", "Sb1": "4 Sb at 3.05 Å and 2 Ca at 3.27 and 3.36 Å", "Sb2": "1 P at 2.45 Å and 4 Sb at 3.05 Å", "P": "1 Sb at 2.45 Å and 4 Ca at 2.90 Å [PSbCa₄ square pyramid]"}, "lowest_mixture_of_other_formulas": [{"formula": "Ca5P8", "space_group": "C2/m", "share_of_atoms": 0.406, "formation_energy_eV_per_atom": -1.089, "structure_is_from": "the Materials Project"}, {"formula": "Sb", "share_of_atoms": 0.312}, {"formula": "CaSb2", "space_group": "P2_1/m", "share_of_atoms": 0.281, "formation_energy_eV_per_atom": -0.73, "structure_is_from": "the Materials Project"}], "energy_above_that_mixture_meV_per_atom": 96}, "structure": {"cell": {"a": 4.103, "c": 6.628}, "sites": [["Ca", "1a", 0, 0, 0], ["Sb", "1a", 0, 0, 0.4933], ["Sb", "1b", 0.5, 0.5, 0.636], ["P", "1b", 0.5, 0.5, 0.0056]], "relaxed_in": "r²SCAN+rVV10", "before_relaxation": {"source": "a calculated one from the Alexandria database", "space_group": "P4mm", "cell": {"a": 4.124, "c": 6.8}, "sites": [["Ca", "1a", 0, 0, 0], ["Sb", "1a", 0, 0, 0.494], ["Sb", "1b", 0.5, 0.5, 0.6378], ["P", "1b", 0.5, 0.5, 0.0027]]}}, "notes_on_the_results": {"notes": ["Through its 4 P, Ca shares edges with 4 Ca, and corners with 4 Ca (Ca–P–Ca 179°). That count leaves out Sb.", "No moments survive from a start with parallel spins."], "on_the_method": {"known_error": "On compounds with a large volume per atom in our tests, it missed measured formation enthalpies by 0.06 eV per atom and volumes by 1.7% on average. Its competing phases and elements may have used any of our builds. Put on one zero, their energies agreed within 0.13 meV per atom in nine of ten, but about one magnetic run in fifty ended in another state."}}, "run_times": {"relaxation_and_ground_state": ["The learned potential PET-MAD, first guess at the structure, which DFT may not use (4 atoms): 9 s on 4 vCPUs (AMD EPYC).", "r²SCAN+rVV10 single point, 3 runs (4 atoms): from 7 s (294 k-points, light settings) to 16 s (294 k-points, spin-polarised, light settings) on 4 vCPUs (Intel Xeon), summing to 31 s.", "r²SCAN+rVV10 relaxation (4 atoms, 384 k-points, 5 steps): 14 s on 4 vCPUs (Intel Xeon).", "r²SCAN+rVV10 relaxation (4 atoms, 1,792 k-points, 5 steps): 23 s on 16 vCPUs (Intel Xeon).", "r²SCAN+rVV10 single point with band energies (4 atoms, 384 k-points, bands at 193 k-points): 19 s on 4 vCPUs (Intel Xeon).", "r²SCAN+rVV10 single point with density of states (4 atoms, 1,372 k-points): 27 s on 4 vCPUs (Intel Xeon).", "r²SCAN+rVV10+SOC single point with density of states (4 atoms, 1,372 k-points): 13 s on 16 vCPUs (AMD EPYC).", "Together these used 16 vCPU-minutes."]}}